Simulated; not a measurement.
{"formula": "Li4MnH6", "space_group": "Im-3m", "property": "Bader charges", "method": {"name": "r²SCAN, with Bader's analysis of the density", "program": "our DFT code", "known_error": "In our tests on over 100 crystals, our DFT code's and VASP's mean charges of an element differed by 0.01 e in the median, and by about 0.3 e at most, in perchlorates, where our DFT code's match a calculation with all the electrons."}, "notes": ["A Bader charge is not an oxidation state: in a salt it's usually smaller, and in an alloy it also counts how the atoms share the space.", "Our own script averages the atoms' charges, and gives any maximum of the density on a bond between two like atoms of a non-metal or metalloid to those atoms.", "The remaining notes are on the crystal's structure and ground state.", "r²SCAN can choose the wrong magnetic order, or give one to a crystal that really has none."], "caution": "The crystal's structure or ground state is in some doubt; see the notes after the results.", "structure": {"cell": {"a": 5.844}, "sites": [["Li", "8c", 0.25, 0.25, 0.25], ["Mn", "2a", 0, 0, 0], ["H", "12e", 0.283, 0, 0]], "relaxed_in": "r²SCAN", "starting_structure": "a calculated one, made by putting other elements into a structure from the Materials Project or the Crystallography Open Database and relaxing it with the learned potential PET-OMat"}, "values": {"mean_charges_e": {"Li": 0.88, "Mn": 0.46, "H": -0.66}, "mean_basin_volumes_Å3": {"Li": 3.8, "Mn": 12.1, "H": 12.1}}, "ground_state": {"method": "r²SCAN", "program": "our DFT code", "energy_above_hull_meV_per_atom": 43, "magnetic_order": "antiferromagnetic", "kind_of_order_is_decided_in_this_method": false}, "notes_on_the_results": {"notes": ["The remaining notes are on the crystal's structure and ground state.", "The magnetic order is undecided, since the lowest states are too close to rank with confidence.", "The gap depends on the order: in r²SCAN and on the same k-points, another state, with a net moment of 1.0 μB per formula unit, has a gap that is 0.11 eV narrower.", "In its magnetic order, a distortion strains the crystal by up to 1.3% and shifts atoms by up to 0.04 Å, which is averaged out in the structure that is given.", "Without a U, the gap in r²SCAN of a compound with moments on an open d shell can be several times too narrow."]}, "run_times": {"this_property": ["Our DFT code, r²SCAN single point with Bader charges (22 atoms, 240 k-points, spin-polarised): 14 s on 16 vCPUs (Intel Xeon)."]}}